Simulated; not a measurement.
{"formula": "TlCu2TaS4", "space_group": "Ama2", "property": "orbital make-up of the electronic states", "method": {"name": "r²SCAN, with Löwdin's projections of the states", "program": "our DFT code", "known_error": "In our tests on 61 crystals, our DFT code and VASP agreed within 0.05 eV on a centre and 1 point on a share nine times in ten, but another choice of orbitals often changes a share by 10 to 60% of itself, and typically moves a centre by 0.1 eV, or by 0.3 for an early metal's d and 0.7 for a metal's p."}, "notes": ["Our DFT code projects the states on free atoms' orbitals, made orthogonal by Löwdin's method, and our own script averages over energy, so counts and shares are approximate.", "A shell's centre is the mean energy of the middle 80% of its filled states, over all its element's atoms, and its marks are the means around their 10% and 90% points. Its count includes its share of the bonds, so a formally empty shell has one too.", "Energies are from the valence-band top, and states are counted down to −12 eV, or −17 for Tl 6s, Tl 6p, Ta 5d and S 3p. A shell may have gaps between its marks, so its centre is a mean and needn't be a level. Weight in a distant band can pull a mark far out, and the centre too.", "The shares of the highest filled and the lowest empty state are means over any states that are degenerate with them. Those within 0.3 eV can differ, since a flatter band nearby can outweigh that state.", "The rest of the states lies in shells that aren't named, such as most elements' outer s, or in no orbital, as between the atoms. Most metals' empty p shells aren't projected on, so their neighbours' counts and shares take in part of that weight.", "These states are calculated without spin–orbit coupling, which would split Ta 5d and Tl 6p.", "The remaining notes are on the crystal's structure and ground state.", "r²SCAN puts Cu's and Ag's filled d levels too high, so such a compound's gap is typically 0.6 to 1.1 eV too narrow, and can close.", "With spin–orbit coupling a gap in r²SCAN is usually too narrow, so it needn't be nearer the real one than the gap without."], "values": {"filled_shells": {"Tl 6s": {"electrons_per_atom": 2.0, "centre_eV": -4.87, "lower_mark_eV": -5.9, "upper_mark_eV": -2.5}, "Tl 6p": {"electrons_per_atom": 0.7, "centre_eV": null, "lower_mark_eV": null, "upper_mark_eV": -1.2}, "Cu 3d": {"electrons_per_atom": 9.7, "centre_eV": -2.13, "lower_mark_eV": -3.9, "upper_mark_eV": -0.8}, "Ta 5d": {"electrons_per_atom": 3.9, "centre_eV": null, "lower_mark_eV": null, "upper_mark_eV": -1.3}, "S 3p": {"electrons_per_atom": 4.6, "centre_eV": -3.2, "lower_mark_eV": -5.2, "upper_mark_eV": -0.8}}, "shares_within_0.3_eV_of_the_valence_band_top_percent": {"S 3p": 53, "Cu 3d": 42, "Ta 5d": 2, "Tl 6p": 1, "the rest": 2}, "shares_within_0.3_eV_of_the_conduction_band_bottom_percent": {"Ta 5d": 36, "Tl 6p": 26, "S 3p": 19, "Cu 3d": 5, "the rest": 13}, "shares_of_the_highest_filled_state_percent": {"S 3p": 55, "Cu 3d": 40, "Ta 5d": 4, "the rest": 1}, "shares_of_the_lowest_empty_state_percent": {"Ta 5d": 39, "Tl 6p": 25, "S 3p": 18, "Cu 3d": 7, "the rest": 11}}, "structure": {"cell": {"a": 7.418, "b": 18.394, "c": 5.521}, "sites": [["Tl", "4b", 0.25, 0.1815, 0], ["Cu", "4a", 0, 0, 0.2265], ["Cu", "4b", 0.25, 0.394, 0.2084], ["Ta", "4b", 0.25, 0.3885, 0.7079], ["S", "4b", 0.25, 0.2909, 0.4539], ["S", "4b", 0.25, 0.493, 0.4715], ["S", "8c", 0, 0.106, 0.4525]], "relaxed_in": "r²SCAN", "starting_structure": "a measured one from the Crystallography Open Database"}, "ground_state": {"method": "r²SCAN", "program": "our DFT code", "energy_above_hull_meV_per_atom": 0, "magnetic_order": "none"}, "notes_on_the_results": {"notes": ["Part of Tl 6p lies far down, among the s bands, which pull its lower mark down to −13.0 eV, and can pull its centre too, which comes out at −4.76 eV, so neither is given as a value.", "Part of Ta 5d lies far down, among the s bands, which pull its lower mark down to −9.5 eV, and can pull its centre too, which comes out at −3.61 eV, so neither is given as a value."]}, "run_times": {"this_property": ["Our DFT code, r²SCAN single point with density of states (16 atoms, 100 k-points, 968-point k-mesh for the density of states): 94 s on 16 vCPUs (AMD EPYC)."]}}